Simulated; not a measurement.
{"series": "on bare Rh(111): WCl₅ loses one Cl after another, the first as it arrives from the gas", "what_changes": "the number of ligands already lost", "about": "These values are gathered from the members' own records, and the series may have further members that aren't given here. A pair of members is compared in the methods that have both. The methods disagree on it if two put it in opposite orders, each by more than any stated margin, and it's otherwise too close to tell if one is within that margin. Signs are counted likewise. A percentage is null where the mean size is within the margin. Agreement between methods doesn't show that they're right.", "quantities": [{"quantity": "the barrier from the lowest earlier minimum on the surface to the saddle, in eV", "methods_and_checks": [{"for": ["0"], "about": "Plane-wave PAW DFT on slabs in the DFT code, with no zero-point terms. A learned potential proposed the structures, r²SCAN+rVV10 converged them, and any other method is a single point on those. This sort of step missed our check against measurements. Against 10 barriers from the gas to the dissociation of H₂, CH₄ and NH₃ on elemental metals, derived from experiments, r²SCAN+rVV10 was off by 0.34 eV on average (55% of their mean size), and too low in 9. Of 24 differences over 0.3 eV between those cases, r²SCAN+rVV10 had the right sign in 24, and was off by 0.26 eV (35%) on average. Most of the references are for a rigid face, where ours relaxes. That of H₂ on Ru is on the way in from the gas, where ours is a later saddle. No precursor was checked. RPBE has no dispersion term, so can put a state that dispersion binds, as it does a large adsorbed molecule, far too high. The methods' agreement is therefore also counted without it."}, {"for": ["1"], "about": "Plane-wave PAW DFT on slabs in the DFT code, with no zero-point terms. A learned potential proposed the structures, r²SCAN+rVV10 converged them, and any other method is a single point on those. This sort of step hasn't been checked against measurements. Where 17 of our saddles' energies from the gas were set against experiments, mostly for small molecules on silicon and metals, r²SCAN+rVV10 was off by 0.38 eV on average (70% of their mean size), and too low in 16. On the same structures the error was 0.30 eV (55%) in rev-vdW-DF2, 0.28 eV (51%) in RPBE. The methods' agreement is therefore also counted without them."}], "members": [{"member": "0", "note": "Its own record lists a doubt.", "r²SCAN+rVV10": 0.16, "rev-vdW-DF2": 0.11, "RPBE": 0.06}, {"member": "1", "note": "Its own record lists a doubt.", "r²SCAN+rVV10": 0.19, "rev-vdW-DF2": 0.21, "RPBE": 0.26}], "agreement": {"margin": 0.03, "rev-vdW-DF2 against r²SCAN+rVV10": {"on_each_member's_sign": {"agree": 2, "disagree": 0}, "on_each_pair's_order": {"agree": 0, "disagree": 0, "too_close_to_tell": 1}, "mean_difference": -0.015, "mean_absolute_difference_as_percent_of_the_mean_size": 20.0, "mean_absolute_difference_in_changes_between_members_as_percent_of_their_mean_size": null}, "RPBE against r²SCAN+rVV10": {"on_each_member's_sign": {"agree": 2, "disagree": 0}, "on_each_pair's_order": {"agree": 0, "disagree": 0, "too_close_to_tell": 1}, "mean_difference": -0.015, "mean_absolute_difference_as_percent_of_the_mean_size": 48.6, "mean_absolute_difference_in_changes_between_members_as_percent_of_their_mean_size": null}}}, {"quantity": "the largest rise on the whole way from the reactants to the products, any desorption included, in eV", "methods_and_checks": [{"for": ["0"], "about": "Plane-wave PAW DFT on slabs in the DFT code, with no zero-point terms. A learned potential proposed the structures, r²SCAN+rVV10 converged them, and any other method is a single point on those. This sort of step missed our check against measurements. Against 10 barriers from the gas to the dissociation of H₂, CH₄ and NH₃ on elemental metals, derived from experiments, r²SCAN+rVV10 was off by 0.34 eV on average (55% of their mean size), and too low in 9. Of 24 differences over 0.3 eV between those cases, r²SCAN+rVV10 had the right sign in 24, and was off by 0.26 eV (35%) on average. Most of the references are for a rigid face, where ours relaxes. That of H₂ on Ru is on the way in from the gas, where ours is a later saddle. No precursor was checked. RPBE has no dispersion term, so can put a state that dispersion binds, as it does a large adsorbed molecule, far too high. The methods' agreement is therefore also counted without it."}, {"for": ["1"], "about": "Plane-wave PAW DFT on slabs in the DFT code, with no zero-point terms. A learned potential proposed the structures, r²SCAN+rVV10 converged them, and any other method is a single point on those. This sort of step hasn't been checked against measurements. Where 17 of our saddles' energies from the gas were set against experiments, mostly for small molecules on silicon and metals, r²SCAN+rVV10 was off by 0.38 eV on average (70% of their mean size), and too low in 16. On the same structures the error was 0.30 eV (55%) in rev-vdW-DF2, 0.28 eV (51%) in RPBE. The methods' agreement is therefore also counted without them."}], "members": [{"member": "0", "note": "Its own record lists a doubt.", "r²SCAN+rVV10": 0.16, "rev-vdW-DF2": 0.11, "RPBE": 0.06}, {"member": "1", "note": "Its own record lists a doubt.", "r²SCAN+rVV10": 0.19, "rev-vdW-DF2": 0.21, "RPBE": 0.26}], "agreement": {"margin": 0.03, "rev-vdW-DF2 against r²SCAN+rVV10": {"on_each_member's_sign": {"agree": 2, "disagree": 0}, "on_each_pair's_order": {"agree": 0, "disagree": 0, "too_close_to_tell": 1}, "mean_difference": -0.015, "mean_absolute_difference_as_percent_of_the_mean_size": 20.0, "mean_absolute_difference_in_changes_between_members_as_percent_of_their_mean_size": null}, "RPBE against r²SCAN+rVV10": {"on_each_member's_sign": {"agree": 2, "disagree": 0}, "on_each_pair's_order": {"agree": 0, "disagree": 0, "too_close_to_tell": 1}, "mean_difference": -0.015, "mean_absolute_difference_as_percent_of_the_mean_size": 48.6, "mean_absolute_difference_in_changes_between_members_as_percent_of_their_mean_size": null}}}, {"quantity": "the reaction energy, in eV", "methods_and_checks": [{"for": ["0"], "about": "Plane-wave PAW DFT on slabs in the DFT code, with no zero-point terms. A learned potential proposed the structures, r²SCAN+rVV10 converged them, and any other method is a single point on those. This sort of step missed our check against measurements. Against 10 barriers from the gas to the dissociation of H₂, CH₄ and NH₃ on elemental metals, derived from experiments, r²SCAN+rVV10 was off by 0.34 eV on average (55% of their mean size), and too low in 9. Of 24 differences over 0.3 eV between those cases, r²SCAN+rVV10 had the right sign in 24, and was off by 0.26 eV (35%) on average. Most of the references are for a rigid face, where ours relaxes. That of H₂ on Ru is on the way in from the gas, where ours is a later saddle. No precursor was checked. RPBE has no dispersion term, so can put a state that dispersion binds, as it does a large adsorbed molecule, far too high. The methods' agreement is therefore also counted without it."}, {"for": ["1"], "about": "Plane-wave PAW DFT on slabs in the DFT code, with no zero-point terms. A learned potential proposed the structures, r²SCAN+rVV10 converged them, and any other method is a single point on those. This sort of step hasn't been checked against measurements. Where 17 of our saddles' energies from the gas were set against experiments, mostly for small molecules on silicon and metals, r²SCAN+rVV10 was off by 0.38 eV on average (70% of their mean size), and too low in 16. On the same structures the error was 0.30 eV (55%) in rev-vdW-DF2, 0.28 eV (51%) in RPBE. The methods' agreement is therefore also counted without them."}], "members": [{"member": "0", "note": "Its own record lists a doubt.", "r²SCAN+rVV10": -4.99, "rev-vdW-DF2": -4.41, "RPBE": -2.07}, {"member": "1", "note": "Its own record lists a doubt.", "r²SCAN+rVV10": -0.26, "rev-vdW-DF2": -0.19, "RPBE": -0.08}], "agreement": {"margin": 0.03, "rev-vdW-DF2 against r²SCAN+rVV10": {"on_each_member's_sign": {"agree": 2, "disagree": 0}, "on_each_pair's_order": {"agree": 1, "disagree": 0}, "mean_difference": 0.325, "mean_absolute_difference_as_percent_of_the_mean_size": 12.4, "mean_absolute_difference_in_changes_between_members_as_percent_of_their_mean_size": 10.8}, "RPBE against r²SCAN+rVV10": {"on_each_member's_sign": {"agree": 2, "disagree": 0}, "on_each_pair's_order": {"agree": 1, "disagree": 0}, "mean_difference": 1.55, "mean_absolute_difference_as_percent_of_the_mean_size": 59.0, "mean_absolute_difference_in_changes_between_members_as_percent_of_their_mean_size": 57.9}}}]}